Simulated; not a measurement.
{"formula": "AgZn3Ga", "space_group": "Cmcm", "property": "orbital make-up of the electronic states", "method": {"name": "r²SCAN, with Löwdin's projections of the states", "program": "our DFT code", "known_error": "In our tests on 61 crystals, our DFT code and VASP agreed within 0.05 eV on a centre and 1 point on a share nine times in ten, but another choice of orbitals often changes a share by 10 to 60% of itself, and typically moves a centre by 0.1 eV, or by 0.3 for an early metal's d and 0.7 for a metal's p."}, "notes": ["Our DFT code projects the states on free atoms' orbitals, made orthogonal by Löwdin's method, and our own script averages over energy, so counts and shares are approximate.", "A shell's centre is the mean energy of the middle 80% of its filled states, over all its element's atoms, and its marks are the means around their 10% and 90% points. Its count includes its share of the bonds, so a formally empty shell has one too.", "In our tests against measurement (in arXiv:1505.05245 and arXiv:2007.11150), r²SCAN put the d states of Zn and Cd 1.6 to 3.2 eV too high.", "Energies are from the Fermi level, and states are counted down to −12 eV, or −17 for Zn 3d, Ga 4s and Ga 4p. A shell may have gaps between its marks, so its centre is a mean and needn't be a level. Weight in a distant band can pull a mark far out, and the centre too.", "Densities of states are of both spins, and are converged to about 5%, except beside narrow peaks and in dips. Those at the Fermi level are averaged over about 0.1 eV, so beside a steep edge they take in its tail."], "caution": "Some of these results are doubtful; see the notes after them.", "values": {"filled_shells": {"Ag 4d": {"electrons_per_atom": 9.8, "centre_eV": -5.55, "lower_mark_eV": -6.8, "upper_mark_eV": -4.4}, "Zn 3d": {"electrons_per_atom": 10.0, "centre_eV": -8.0, "lower_mark_eV": -8.5, "upper_mark_eV": -7.4}, "Ga 4s": {"electrons_per_atom": 1.5, "centre_eV": -6.78, "lower_mark_eV": -10.1, "upper_mark_eV": -2.2}, "Ga 4p": {"electrons_per_atom": 3.1, "centre_eV": -3.71, "lower_mark_eV": -8.3, "upper_mark_eV": -0.7}}, "states_at_the_fermi_level_per_eV_per_atom": 0.2, "mean_states_per_eV_per_atom_in_ranges_from_the_fermi_level": {"−1.5 to 0 eV": 0.26, "−0.3 to 0 eV": 0.22, "0 to 0.3 eV": 0.21, "0 to 1.5 eV": 0.27}, "shares_at_the_fermi_level_percent": {"Ga 4p": 33, "Ga 4s": 6, "Ag 4d": 4, "Zn 3d": 2, "the rest": 56}, "states_at_the_fermi_level_per_eV_per_atom_of_its_element": {"Ag 4d": 0.039, "Zn 3d": 0.006, "Ga 4s": 0.057, "Ga 4p": 0.33}}, "structure": {"cell": {"a": 4.363, "b": 12.018, "c": 5.974}, "sites": [["Ag", "4c", 0, 0.1218, 0.25], ["Zn", "4c", 0, 0.8792, 0.25], ["Zn", "8f", 0, 0.3125, 0.5011], ["Ga", "4c", 0, 0.4965, 0.25]], "relaxed_in": "r²SCAN", "starting_structure": "a calculated one from the Alexandria database"}, "ground_state": {"method": "r²SCAN", "program": "our DFT code", "energy_above_hull_meV_per_atom": 54, "magnetic_order": "none"}, "notes_on_the_results": {"notes": ["Within 1.5 eV of the Fermi level the density of states, per eV and atom and averaged over about 0.1 eV, is highest (0.35) at +1.10 eV. Within 1.5 eV of the Fermi level it is lowest (0.20) at the Fermi level.", "The rest of the states lies in shells that aren't named, such as most elements' outer s, or in no orbital, as between the atoms. At the Fermi level it is so large that the named shells are a poor description. Most metals' empty p shells aren't projected on, so their neighbours' counts and shares take in part of that weight.", "The remaining notes are on the crystal's structure and ground state.", "The crystal's relaxation began in space group P2_1/m with 10 atoms in the primitive cell, and ended within 0.03 Å of the higher symmetry of space group Cmcm."]}, "run_times": {"this_property": ["Our DFT code, r²SCAN single point with density of states (10 atoms, 324 k-points, 1,936-point k-mesh for the density of states): 45 s on 16 vCPUs (AMD EPYC)."]}}